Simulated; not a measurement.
{"formula": "Tl3RuO7", "space_group": "Pbam", "property": "relaxed structure and formation energy", "method": {"name": "r²SCAN", "program": "our DFT code", "known_error": "On oxides and halides in our tests, it missed measured formation enthalpies by 0.07 eV per atom and volumes by 1% on average. Its competing phases and elements may have used any of our builds. Put on one zero, their energies agreed within 0.13 meV per atom in nine of ten, but about one magnetic run in fifty ended in another state."}, "notes": ["A learned potential took the relaxation's first steps, and DFT finished it. No distortion of lower symmetry was looked for, except any that an order of spins or orbitals brings, so the crystal may be unstable against one.", "The values with spin–orbit coupling rest on a further run, with no atom moved and the spins started along c. All the others leave it out. In our tests on six compounds, our DFT code and VASP differed by 0.01 eV per atom on average in the coupling's effect on the formation energy.", "The hull is built from a list of measured and predicted phases of these elements, in the same method. Most of those were relaxed by a learned potential and then loosely by DFT, which in a few left the potential's cell as it was.", "In our tests the cohesive energies of 22 transition metals missed by 0.4 eV per atom on average, and a compound carries its elements' errors in proportion.", "Without spin–orbit coupling, which lowers free atoms of Tl, Pb, Bi and Po, the cohesive energy is too high.", "A label such as Tl1 counts that element's sites, in the structure's order.", "The formation energy is relative to hcp Tl, hcp Ru and O₂ molecules.", "Our list of phases has no other structure of this formula, so none was compared.", "Without a U, r²SCAN can turn an insulating oxide or halide with moments into a metal.", "The magnetic orders were compared without spin–orbit coupling, which is strong on Ru, and can change which is lowest.", "r²SCAN can give a metal moments that are too large, or that the real one lacks, and can choose the wrong order."], "caution": "Some of these results are doubtful; see the notes after them.", "values": {"formation_energy_eV_per_atom": -0.887, "energy_above_hull_meV_per_atom": 0, "cohesive_energy_eV_per_atom": 3.84, "band_gap_eV": 0.0, "states_at_fermi_level_per_eV_per_atom": 0.07, "unenhanced_sommerfeld_coefficient_mJ_per_K2_per_mol_of_atoms": 0.17, "density_g_per_cm3": 9.47, "volume_Å3_per_atom": 13.17, "magnetic_order": "antiferromagnetic", "kind_of_order_is_decided_in_this_method": true, "net_moment_μB_per_formula_unit": 0.0, "formation_energy_with_spin_orbit_eV_per_atom": -0.859, "band_gap_with_spin_orbit_eV": 0.0, "states_at_fermi_level_with_spin_orbit_per_eV_per_atom": 0.06, "dimensions_of_bonding": 3, "is_polar": false, "nearest_neighbours_Å": {"Ru–O": 1.83, "Tl–O": 2.22}, "neighbours": {"Tl1": "6 O (2 at 2.32 and 4 at 2.33 Å) [TlO₆ octahedron, angles 76 to 104°]", "Tl2": "6 O (1 at 2.22, 3 at 2.26 and 2 at 2.36 Å) [TlO₆ octahedron, angles 74 to 109°]", "Ru": "6 O (2 at 1.83, 2 at 1.93 and 2 at 2.00 Å) [RuO₆ octahedron]", "O1": "2 Ru at 1.83 Å (180° apart)", "O2": "1 Ru at 1.93 Å and 2 Tl at 2.26 Å", "O3": "1 Ru at 2.00 Å and 3 Tl (1 at 2.32 and 2 at 2.36 Å)", "O4": "4 Tl (1 at 2.22, 1 at 2.26 and 2 at 2.33 Å)"}, "shortest_distances_of_other_pairs_Å": {"Tl–Tl": 3.57, "Ru–Ru": 3.67, "Tl–Ru": 3.72}, "lowest_mixture_of_other_formulas": [{"formula": "Tl2Ru2O7", "space_group": "Fd-3m", "share_of_atoms": 0.5, "formation_energy_eV_per_atom": -1.04, "structure_is_from": "the Materials Project"}, {"formula": "Tl2O3", "space_group": "Ia-3", "share_of_atoms": 0.455, "formation_energy_eV_per_atom": -0.783, "structure_is_from": "the Materials Project"}, {"formula": "O2", "space_group": "C2/m", "share_of_atoms": 0.045, "formation_energy_eV_per_atom": -0.028, "structure_is_from": "the Materials Project"}], "energy_above_that_mixture_meV_per_atom": -10}, "structure": {"cell": {"a": 7.468, "b": 10.578, "c": 3.666}, "sites": [["Tl", "2a", 0, 0, 0], ["Tl", "4h", 0.229, 0.2397, 0.5], ["Ru", "2c", 0, 0.5, 0], ["O", "2d", 0, 0.5, 0.5], ["O", "4g", 0.1418, 0.3478, 0], ["O", "4g", 0.2254, 0.6027, 0], ["O", "4h", 0.0343, 0.8662, 0.5]], "relaxed_in": "r²SCAN", "before_relaxation": {"source": "a guess, made by putting other elements into another crystal's structure, and relaxing or resizing it with learned potentials", "space_group": "Pbam", "cell": {"a": 7.553, "b": 10.639, "c": 3.614}, "sites": [["Tl", "2a", 0, 0, 0], ["Tl", "4h", 0.2353, 0.2402, 0.5], ["Ru", "2c", 0, 0.5, 0], ["O", "2d", 0, 0.5, 0.5], ["O", "4g", 0.1488, 0.3526, 0], ["O", "4g", 0.2172, 0.606, 0], ["O", "4h", 0.0275, 0.8661, 0.5]]}}, "notes_on_the_results": {"notes": ["The states at the Fermi level are averaged over about 0.1 eV. Its bands overlap so little that this average may be what gives it most of them, so they and the Sommerfeld coefficient are only rough.", "Through its 6 O, Tl1 shares edges with 6 Tl, and corners with 4 Tl (Tl–O–Tl 117°) and 2 Ru. Through its 6 O, Tl2 shares edges with 4 Tl, and corners with 4 Tl (Tl–O–Tl 113 to 117°) and 4 Ru. Through its 6 O, Ru shares corners with 10 Tl and 2 Ru (Ru–O–Ru 180°).", "The relaxed crystal is itself among the listed phases, one built by analogy with a form of Nd₃RuO₇.", "It has no gap, as the valence and conduction bands overlap, by at least 0.11 eV.", "With spin–orbit coupling it has no gap, as the valence and conduction bands overlap by at least 0.08 eV. Without it there is none, as they overlap by at least 0.11 eV. The two overlaps come from different k-points, so a change in them needn't all be the coupling's."]}, "run_times": {"relaxation_and_ground_state": ["The learned potential PET-MAD, first guess at the structure, which DFT may not use (22 atoms): 12 s on 4 vCPUs (AMD EPYC).", "Our DFT code, r²SCAN single point, 3 runs (22 atoms): from 14 s (72 k-points, light settings) to 36 s (40 k-points, spin-polarised) on 4 vCPUs (Intel Xeon), summing to 84 s.", "Our DFT code, r²SCAN single point, 15 runs (spin-polarised): from 9 s (22 atoms, 72 k-points, light settings) to 2.3 min (44 atoms, 180 k-points) on 16 vCPUs, summing to 9.4 min.", "Our DFT code, r²SCAN relaxation, 5 runs (spin-polarised): from 38 s (44 atoms, 72 k-points, 5 steps) to 2.3 min (88 atoms, 36 k-points, 6 steps) on 16 vCPUs, summing to 6.6 min.", "Our DFT code, r²SCAN single point with band energies, 3 runs (44 atoms, 150 k-points, spin-polarised): from 35 s (bands at 27 k-points) to 2.4 min (bands at 107 k-points) on 16 vCPUs, summing to 4.9 min.", "Our DFT code, r²SCAN single point with density of states (44 atoms, 32 k-points, 256-point k-mesh for the density of states, spin-polarised): 75 s on 16 vCPUs (Intel Xeon).", "Our DFT code, r²SCAN+SOC single point with density of states (44 atoms, 32 k-points, 256-point k-mesh for the density of states): 47 min on 16 vCPUs (Intel Xeon).", "Our DFT code, r²SCAN+SOC single point with band energies (44 atoms, 32 k-points, bands at 14 k-points): 2.2 min on 16 vCPUs (Intel Xeon).", "Together these used 19 vCPU-hours."]}}